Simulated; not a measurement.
{"series": "A free film of polar orthorhombic (Pca2₁) Hf0.5Zr0.5O2 with (100) faces, 2 layers of cations thick, at its crystal's own lattice, with both faces ended alike", "what_changes": "the ending", "about": "These values are gathered from the members' own records, and the series may have further members that aren't given here. A pair of members is compared in the methods that have both. The methods disagree on it if two put it in opposite orders, each by more than any stated margin, and it's otherwise too close to tell if one is within that margin. Signs are counted likewise. A percentage is null where the mean size is within the margin. Agreement between methods doesn't show that they're right.", "quantities": [{"quantity": "the film's gap, in eV", "methods_and_checks": [{"for": ["bare"], "about": "Single points, in VASP unless another code is named, on r²SCAN+rVV10 structures that the learned potential PET-MAD searched, at 0 K with static nuclei. One-shot HSE06 is HSE06's energy and levels on r²SCAN+rVV10's orbitals, without self-consistency. The crystals' ionisation energies in HSE06, one-shot or self-consistent, against 9 from photoemission on oxides and GaN: 7% off on average (our mark is 10%), and 3 are too large in size; the changes between them are 71% off (mark 50%), and 24 of 27 go the right way. This missed our marks. A search with twice the effort, from another seed, found a lower form, by over 0.02 J/m², in 0 of 40 bare films that keep their phase. The largest gain was 0.00 J/m², or 0% of their mean surface energy. The records give the forms so found, but a film with no such start may have missed as much. One-shot gaps are wider than self-consistent ones by 10% in TiO2, 32% in CeO2, and within 5% of them in our other compounds that had both."}, {"for": ["2 × (H2O taken up) on each face"], "about": "Single points, in VASP unless another code is named, on r²SCAN+rVV10 structures that the learned potential PET-MAD searched, at 0 K with static nuclei. One-shot HSE06 is HSE06's energy and levels on r²SCAN+rVV10's orbitals, without self-consistency. The crystals' ionisation energies in HSE06, one-shot or self-consistent, against 9 from photoemission on oxides and GaN: 7% off on average (our mark is 10%), and 3 are too large in size; the changes between them are 71% off (mark 50%), and 24 of 27 go the right way. This missed our marks. A search with twice the effort, from another seed, found a lower form, by over 0.02 J/m², in 3 of 34 films with an ending or moved ions that keep their phase. The largest gain was 0.09 J/m², or 8% of their mean surface energy. The records give the forms so found, but a film with no such start may have missed as much. With hydrogen on the faces, the levels depend on which of several nearly tied arrangements is lowest. In 33 of our first 94 watered films with several forms, those within 0.1 eV of each other differed by over 0.5 eV in the vacuum's step, and by up to 1.9 eV, or 30% of an ionisation energy. One-shot gaps are wider than self-consistent ones by 10% in TiO2, 32% in CeO2, and within 5% of them in our other compounds that had both."}, {"for": ["2 × (O replaced by 2 F) on each face"], "about": "Single points, in VASP unless another code is named, on r²SCAN+rVV10 structures that the learned potential PET-MAD searched, at 0 K with static nuclei. One-shot HSE06 is HSE06's energy and levels on r²SCAN+rVV10's orbitals, without self-consistency. The crystals' ionisation energies in HSE06, one-shot or self-consistent, against 9 from photoemission on oxides and GaN: 7% off on average (our mark is 10%), and 3 are too large in size; the changes between them are 71% off (mark 50%), and 24 of 27 go the right way. This missed our marks. A search with twice the effort, from another seed, found a lower form, by over 0.02 J/m², in 3 of 34 films with an ending or moved ions that keep their phase. The largest gain was 0.09 J/m², or 8% of their mean surface energy. The records give the forms so found, but a film with no such start may have missed as much. One-shot gaps are wider than self-consistent ones by 10% in TiO2, 32% in CeO2, and within 5% of them in our other compounds that had both."}], "members": [{"member": "bare", "note": "It has left its phase, as it was cut.", "r²SCAN+rVV10": 4.33, "one-shot HSE06": 5.56, "HSE06": 5.45}, {"member": "2 × (H2O taken up) on each face", "note": "Its polar shift is only rough, and can be off by up to 40% of the crystal's. It's taken from its middle cations' bonded anions alone, as the film is too thin or too rearranged for their whole cages.", "r²SCAN+rVV10": 4.85, "one-shot HSE06": 6.1, "HSE06": 6.01}, {"member": "2 × (O replaced by 2 F) on each face", "note": "A film that we count as having left this phase is 0.23 J/m² lower in r²SCAN+rVV10. Any faces with which it leaves its phase are passed over, so its faces needn't be those that it has at other thicknesses. Its polar shift is only rough, and can be off by up to 40% of the crystal's. It's taken from its middle cations' bonded anions alone, as the film is too thin or too rearranged for their whole cages.", "r²SCAN+rVV10": 5.03, "one-shot HSE06": 6.32, "HSE06": 6.24}], "agreement": {"margin": 0.05, "all methods": {"on_each_member's_sign": {"agree": 3, "disagree": 0}, "on_each_pair's_order": {"agree": 3, "disagree": 0}}, "one-shot HSE06 against r²SCAN+rVV10": {"on_each_member's_sign": {"agree": 3, "disagree": 0}, "on_each_pair's_order": {"agree": 3, "disagree": 0}, "mean_difference": 1.26, "mean_absolute_difference_as_percent_of_the_mean_size": 26.5, "mean_absolute_difference_in_changes_between_members_as_percent_of_their_mean_size": 8.6}, "HSE06 against r²SCAN+rVV10": {"on_each_member's_sign": {"agree": 3, "disagree": 0}, "on_each_pair's_order": {"agree": 3, "disagree": 0}, "mean_difference": 1.16, "mean_absolute_difference_as_percent_of_the_mean_size": 24.6, "mean_absolute_difference_in_changes_between_members_as_percent_of_their_mean_size": 12.9}}}, {"quantity": "the crystal's ionisation energy through the film's faces, as their mean, in eV", "methods_and_checks": [{"for": ["bare"], "about": "Single points, in VASP unless another code is named, on r²SCAN+rVV10 structures that the learned potential PET-MAD searched, at 0 K with static nuclei. One-shot HSE06 is HSE06's energy and levels on r²SCAN+rVV10's orbitals, without self-consistency. The crystals' ionisation energies in HSE06, one-shot or self-consistent, against 9 from photoemission on oxides and GaN: 7% off on average (our mark is 10%), and 3 are too large in size; the changes between them are 71% off (mark 50%), and 24 of 27 go the right way. This missed our marks. A search with twice the effort, from another seed, found a lower form, by over 0.02 J/m², in 0 of 40 bare films that keep their phase. The largest gain was 0.00 J/m², or 0% of their mean surface energy. The records give the forms so found, but a film with no such start may have missed as much. One-shot gaps are wider than self-consistent ones by 10% in TiO2, 32% in CeO2, and within 5% of them in our other compounds that had both."}, {"for": ["2 × (H2O taken up) on each face"], "about": "Single points, in VASP unless another code is named, on r²SCAN+rVV10 structures that the learned potential PET-MAD searched, at 0 K with static nuclei. One-shot HSE06 is HSE06's energy and levels on r²SCAN+rVV10's orbitals, without self-consistency. The crystals' ionisation energies in HSE06, one-shot or self-consistent, against 9 from photoemission on oxides and GaN: 7% off on average (our mark is 10%), and 3 are too large in size; the changes between them are 71% off (mark 50%), and 24 of 27 go the right way. This missed our marks. A search with twice the effort, from another seed, found a lower form, by over 0.02 J/m², in 3 of 34 films with an ending or moved ions that keep their phase. The largest gain was 0.09 J/m², or 8% of their mean surface energy. The records give the forms so found, but a film with no such start may have missed as much. With hydrogen on the faces, the levels depend on which of several nearly tied arrangements is lowest. In 33 of our first 94 watered films with several forms, those within 0.1 eV of each other differed by over 0.5 eV in the vacuum's step, and by up to 1.9 eV, or 30% of an ionisation energy. One-shot gaps are wider than self-consistent ones by 10% in TiO2, 32% in CeO2, and within 5% of them in our other compounds that had both."}, {"for": ["2 × (O replaced by 2 F) on each face"], "about": "Single points, in VASP unless another code is named, on r²SCAN+rVV10 structures that the learned potential PET-MAD searched, at 0 K with static nuclei. One-shot HSE06 is HSE06's energy and levels on r²SCAN+rVV10's orbitals, without self-consistency. The crystals' ionisation energies in HSE06, one-shot or self-consistent, against 9 from photoemission on oxides and GaN: 7% off on average (our mark is 10%), and 3 are too large in size; the changes between them are 71% off (mark 50%), and 24 of 27 go the right way. This missed our marks. A search with twice the effort, from another seed, found a lower form, by over 0.02 J/m², in 3 of 34 films with an ending or moved ions that keep their phase. The largest gain was 0.09 J/m², or 8% of their mean surface energy. The records give the forms so found, but a film with no such start may have missed as much. One-shot gaps are wider than self-consistent ones by 10% in TiO2, 32% in CeO2, and within 5% of them in our other compounds that had both."}], "members": [{"member": "bare", "note": "It has left its phase, as it was cut."}, {"member": "2 × (H2O taken up) on each face", "note": "Its polar shift is only rough, and can be off by up to 40% of the crystal's. It's taken from its middle cations' bonded anions alone, as the film is too thin or too rearranged for their whole cages.", "r²SCAN+rVV10": 6.1, "one-shot HSE06": 6.86, "HSE06": 6.84}, {"member": "2 × (O replaced by 2 F) on each face", "note": "A film that we count as having left this phase is 0.23 J/m² lower in r²SCAN+rVV10. Any faces with which it leaves its phase are passed over, so its faces needn't be those that it has at other thicknesses. Its polar shift is only rough, and can be off by up to 40% of the crystal's. It's taken from its middle cations' bonded anions alone, as the film is too thin or too rearranged for their whole cages.", "r²SCAN+rVV10": 9.64, "one-shot HSE06": 10.39, "HSE06": 10.52}], "agreement": {"margin": 0.05, "all methods": {"on_each_member's_sign": {"agree": 2, "disagree": 0}, "on_each_pair's_order": {"agree": 1, "disagree": 0}}, "one-shot HSE06 against r²SCAN+rVV10": {"on_each_member's_sign": {"agree": 2, "disagree": 0}, "on_each_pair's_order": {"agree": 1, "disagree": 0}, "mean_difference": 0.755, "mean_absolute_difference_as_percent_of_the_mean_size": 9.6, "mean_absolute_difference_in_changes_between_members_as_percent_of_their_mean_size": 0.3}, "HSE06 against r²SCAN+rVV10": {"on_each_member's_sign": {"agree": 2, "disagree": 0}, "on_each_pair's_order": {"agree": 1, "disagree": 0}, "mean_difference": 0.81, "mean_absolute_difference_as_percent_of_the_mean_size": 10.3, "mean_absolute_difference_in_changes_between_members_as_percent_of_their_mean_size": 4.0}}}, {"quantity": "the mean surface stress, in N/m", "methods_and_checks": [{"for": ["bare"], "about": "Single points, in VASP unless another code is named, on r²SCAN+rVV10 structures that the learned potential PET-MAD searched, at 0 K with static nuclei. One-shot HSE06 is HSE06's energy and levels on r²SCAN+rVV10's orbitals, without self-consistency. It hasn't been checked against measurements. A search with twice the effort, from another seed, found a lower form, by over 0.02 J/m², in 0 of 40 bare films that keep their phase. The largest gain was 0.00 J/m², or 0% of their mean surface energy. The records give the forms so found, but a film with no such start may have missed as much."}, {"for": ["2 × (H2O taken up) on each face", "2 × (O replaced by 2 F) on each face"], "about": "Single points, in VASP unless another code is named, on r²SCAN+rVV10 structures that the learned potential PET-MAD searched, at 0 K with static nuclei. One-shot HSE06 is HSE06's energy and levels on r²SCAN+rVV10's orbitals, without self-consistency. It hasn't been checked against measurements. A search with twice the effort, from another seed, found a lower form, by over 0.02 J/m², in 3 of 34 films with an ending or moved ions that keep their phase. The largest gain was 0.09 J/m², or 8% of their mean surface energy. The records give the forms so found, but a film with no such start may have missed as much."}], "members": [{"member": "bare", "note": "It has left its phase, as it was cut."}, {"member": "2 × (H2O taken up) on each face", "note": "Its polar shift is only rough, and can be off by up to 40% of the crystal's. It's taken from its middle cations' bonded anions alone, as the film is too thin or too rearranged for their whole cages.", "r²SCAN+rVV10": -0.18}, {"member": "2 × (O replaced by 2 F) on each face", "note": "A film that we count as having left this phase is 0.23 J/m² lower in r²SCAN+rVV10. Any faces with which it leaves its phase are passed over, so its faces needn't be those that it has at other thicknesses. Its polar shift is only rough, and can be off by up to 40% of the crystal's. It's taken from its middle cations' bonded anions alone, as the film is too thin or too rearranged for their whole cages.", "r²SCAN+rVV10": 0.0}]}, {"quantity": "the vacuum's level beside the polarisation's negative face, over that beside its positive one, in eV", "methods_and_checks": [{"for": ["bare"], "about": "Single points, in VASP unless another code is named, on r²SCAN+rVV10 structures that the learned potential PET-MAD searched, at 0 K with static nuclei. One-shot HSE06 is HSE06's energy and levels on r²SCAN+rVV10's orbitals, without self-consistency. It hasn't been checked against measurements. A search with twice the effort, from another seed, found a lower form, by over 0.02 J/m², in 0 of 40 bare films that keep their phase. The largest gain was 0.00 J/m², or 0% of their mean surface energy. The records give the forms so found, but a film with no such start may have missed as much."}, {"for": ["2 × (H2O taken up) on each face"], "about": "Single points, in VASP unless another code is named, on r²SCAN+rVV10 structures that the learned potential PET-MAD searched, at 0 K with static nuclei. One-shot HSE06 is HSE06's energy and levels on r²SCAN+rVV10's orbitals, without self-consistency. It hasn't been checked against measurements. A search with twice the effort, from another seed, found a lower form, by over 0.02 J/m², in 3 of 34 films with an ending or moved ions that keep their phase. The largest gain was 0.09 J/m², or 8% of their mean surface energy. The records give the forms so found, but a film with no such start may have missed as much. With hydrogen on the faces, the levels depend on which of several nearly tied arrangements is lowest. In 33 of our first 94 watered films with several forms, those within 0.1 eV of each other differed by over 0.5 eV in the vacuum's step, and by up to 1.9 eV, or 30% of an ionisation energy."}, {"for": ["2 × (O replaced by 2 F) on each face"], "about": "Single points, in VASP unless another code is named, on r²SCAN+rVV10 structures that the learned potential PET-MAD searched, at 0 K with static nuclei. One-shot HSE06 is HSE06's energy and levels on r²SCAN+rVV10's orbitals, without self-consistency. It hasn't been checked against measurements. A search with twice the effort, from another seed, found a lower form, by over 0.02 J/m², in 3 of 34 films with an ending or moved ions that keep their phase. The largest gain was 0.09 J/m², or 8% of their mean surface energy. The records give the forms so found, but a film with no such start may have missed as much."}], "members": [{"member": "bare", "note": "It has left its phase, as it was cut.", "r²SCAN+rVV10": 0.0, "r²SCAN": 0.0, "PBEsol": 0.0, "LDA": 0.0}, {"member": "2 × (H2O taken up) on each face", "note": "Its polar shift is only rough, and can be off by up to 40% of the crystal's. It's taken from its middle cations' bonded anions alone, as the film is too thin or too rearranged for their whole cages.", "r²SCAN+rVV10": 0.17, "r²SCAN": 0.17, "PBEsol": 0.16, "LDA": 0.15}, {"member": "2 × (O replaced by 2 F) on each face", "note": "A film that we count as having left this phase is 0.23 J/m² lower in r²SCAN+rVV10. Any faces with which it leaves its phase are passed over, so its faces needn't be those that it has at other thicknesses. Its polar shift is only rough, and can be off by up to 40% of the crystal's. It's taken from its middle cations' bonded anions alone, as the film is too thin or too rearranged for their whole cages.", "r²SCAN+rVV10": -0.07, "r²SCAN": -0.07, "PBEsol": -0.07, "LDA": -0.06}], "agreement": {"margin": 0.05, "all methods": {"on_each_member's_sign": {"agree": 2, "disagree": 0, "too_close_to_tell": 1}, "on_each_pair's_order": {"agree": 3, "disagree": 0}}, "r²SCAN against r²SCAN+rVV10": {"on_each_member's_sign": {"agree": 2, "disagree": 0, "too_close_to_tell": 1}, "on_each_pair's_order": {"agree": 3, "disagree": 0}, "mean_difference": 0.0, "mean_absolute_difference_as_percent_of_the_mean_size": 0.0, "mean_absolute_difference_in_changes_between_members_as_percent_of_their_mean_size": 0.0}, "PBEsol against r²SCAN+rVV10": {"on_each_member's_sign": {"agree": 2, "disagree": 0, "too_close_to_tell": 1}, "on_each_pair's_order": {"agree": 3, "disagree": 0}, "mean_difference": -0.00333, "mean_absolute_difference_as_percent_of_the_mean_size": 4.2, "mean_absolute_difference_in_changes_between_members_as_percent_of_their_mean_size": 4.2}, "LDA against r²SCAN+rVV10": {"on_each_member's_sign": {"agree": 2, "disagree": 0, "too_close_to_tell": 1}, "on_each_pair's_order": {"agree": 3, "disagree": 0}, "mean_difference": -0.00333, "mean_absolute_difference_as_percent_of_the_mean_size": 12.5, "mean_absolute_difference_in_changes_between_members_as_percent_of_their_mean_size": 12.5}}}, {"quantity": "the polar shift in the film's middle, as a percentage of the crystal's", "methods_and_checks": [{"for": ["bare"], "about": "Single points, in VASP unless another code is named, on r²SCAN+rVV10 structures that the learned potential PET-MAD searched, at 0 K with static nuclei. One-shot HSE06 is HSE06's energy and levels on r²SCAN+rVV10's orbitals, without self-consistency. It hasn't been checked against measurements. A search with twice the effort, from another seed, found a lower form, by over 0.02 J/m², in 0 of 40 bare films that keep their phase. The largest gain was 0.00 J/m², or 0% of their mean surface energy. The records give the forms so found, but a film with no such start may have missed as much."}, {"for": ["2 × (H2O taken up) on each face"], "about": "Single points, in VASP unless another code is named, on r²SCAN+rVV10 structures that the learned potential PET-MAD searched, at 0 K with static nuclei. One-shot HSE06 is HSE06's energy and levels on r²SCAN+rVV10's orbitals, without self-consistency. It hasn't been checked against measurements. A search with twice the effort, from another seed, found a lower form, by over 0.02 J/m², in 3 of 34 films with an ending or moved ions that keep their phase. The largest gain was 0.09 J/m², or 8% of their mean surface energy. The records give the forms so found, but a film with no such start may have missed as much. With hydrogen on the faces, the levels depend on which of several nearly tied arrangements is lowest. In 33 of our first 94 watered films with several forms, those within 0.1 eV of each other differed by over 0.5 eV in the vacuum's step, and by up to 1.9 eV, or 30% of an ionisation energy."}, {"for": ["2 × (O replaced by 2 F) on each face"], "about": "Single points, in VASP unless another code is named, on r²SCAN+rVV10 structures that the learned potential PET-MAD searched, at 0 K with static nuclei. One-shot HSE06 is HSE06's energy and levels on r²SCAN+rVV10's orbitals, without self-consistency. It hasn't been checked against measurements. A search with twice the effort, from another seed, found a lower form, by over 0.02 J/m², in 3 of 34 films with an ending or moved ions that keep their phase. The largest gain was 0.09 J/m², or 8% of their mean surface energy. The records give the forms so found, but a film with no such start may have missed as much."}], "members": [{"member": "bare", "note": "It has left its phase, as it was cut."}, {"member": "2 × (H2O taken up) on each face", "note": "Its polar shift is only rough, and can be off by up to 40% of the crystal's. It's taken from its middle cations' bonded anions alone, as the film is too thin or too rearranged for their whole cages."}, {"member": "2 × (O replaced by 2 F) on each face", "note": "A film that we count as having left this phase is 0.23 J/m² lower in r²SCAN+rVV10. Any faces with which it leaves its phase are passed over, so its faces needn't be those that it has at other thicknesses. Its polar shift is only rough, and can be off by up to 40% of the crystal's. It's taken from its middle cations' bonded anions alone, as the film is too thin or too rearranged for their whole cages."}]}]}